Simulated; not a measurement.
{"formula": "Rh3Pt3Sn2", "space_group": "Pmmm", "property": "optical response and colour of a metal", "method": {"name": "r²SCAN", "program": "dft", "known_error": "In our tests on 21 metals, its reflectance near 633 nm missed the measured one by 4 percentage points in the median, but by 19 to 28 in copper, TiN and AuAl₂, and in an earlier test by 38 in VN."}, "notes": ["The spectrum is that of independent particles, without local fields or spin–orbit coupling. The free electrons' damping isn't calculated, but taken as 0.1 eV. The transitions between bands are smeared by 0.1 eV, and their lifetimes, which would smooth peaks and dips, are left out.", "A reflectance is a flat surface's at normal incidence, and the colour is that of its mirror reflection in daylight. They and ε are means over polarisations. The film is free-standing and has that mean ε, and the sunlight is AM1.5G. The sphere is far smaller than the wavelength, and a value for a range is a mean over photon energy.", "The lowest plasmon is taken as the first energy at which ε₁ rises through zero with an ε₂ under 2, or under 5 if that zero is sharp. The strongest peak of energy loss can lie far higher. Over 8 eV ε₁ often grazes zero, so the plasmon can be many eV wide, and another zero could have counted. Its energy hasn't been tested against measurement."], "values": {"unscreened_plasma_energy_of_free_electrons_eV": 3.67, "least_unscreened_plasma_energy_over_polarisations_eV": 3.47, "polarisation_of_plasmon_and_onset": "none, as they are those of the mean ε", "lowest_plasmon_eV": 19.94, "interband_onset_eV": null, "reflectance_percent": {"450 nm": 60, "550 nm": 64, "633 nm": 64, "650 nm": 65}, "permittivity_at_633_nm": {"ε1": -1.6, "ε2": 40}, "interband_ε2": {"0.5 eV": 21, "0.75 eV": 24, "1 eV": 31, "1.25 eV": 37, "1.5 eV": 45, "2 eV": 39, "3 eV": 18, "5 eV": 7.6}, "plasmonic_quality_−ε1/ε2_at_633_nm": 0.04, "colour_CIELAB": {"L*": 84, "a*": 0, "b*": 3, "C*": 3}, "sunlight_absorbed_by_an_opaque_piece_percent": 39, "daylight_through_a_10_nm_film_percent": 13, "width_of_hyperbolic_range_eV": 0.0, "absorption_of_a_small_sphere_in_water_um2_per_um3": {"400 to 700 nm": 10, "700 to 1350 nm": 2.5}, "mean_interband_ε2_from_800_to_2500_nm": 32}, "structure": {"cell": {"a": 3.97, "b": 4.019, "c": 7.85}, "sites": [["Rh", "1a", 0, 0, 0], ["Rh", "1c", 0, 0, 0.5], ["Rh", "1f", 0.5, 0.5, 0], ["Pt", "1h", 0.5, 0.5, 0.5], ["Pt", "2r", 0, 0.5, 0.2481], ["Sn", "2s", 0.5, 0, 0.2451]], "relaxed_in": "r²SCAN", "starting_structure": "a calculated one from the Alexandria database"}, "ground_state": {"method": "r²SCAN", "program": "dft", "energy_above_hull_meV_per_atom": 3, "magnetic_order": "none"}, "notes_on_the_results": {"notes": ["The free electrons' plasma energy is 3.67 eV (3.8 along a, 3.7 along b and 3.5 along c). The mean ε₁ first rises through zero at 0.58 eV, but with an ε₂ of 26 that is too damped to count as a plasmon. The lowest zero that is sharp, or has little loss, is the plasmon at 19.94 eV.", "Up to 8 eV, the mean ε₂ of the transitions between bands has a local peak of 49 at 1.6 eV. It is already over 1 at 0.3 eV, the lowest energy that is looked at, so no onset is given. A clear window, in which it stays under 1 just above the plasmon, is looked for only where the plasmon lies under 5 eV.", "At 633 nm, by axis, ε is −3.5 + 41i along a, 3.8 + 33i along b and −5.2 + 45i along c. Depending on the polarisation, it reflects 66% along a, 60% along b and 68% along c, a contrast of 8 points.", "The absorption of a small sphere of it in water has no strong, clear peak between 0.5 and 5 eV, but rises to 64 μm² per μm³ by 5 eV. The sphere's plasmon needs ε₁ near −3.5 and a small ε₂.", "From 1.80 eV to 2.27 eV, ε₁ is negative for one polarisation and positive for another, and that is the widest of several such stretches. But to count as hyperbolic it has to be larger in size than ε₂ in both, and no such range is 0.05 eV wide. Within that stretch it comes nearest at 1.96 eV, where ε is −3.5 + 41i along a, 3.8 + 33i along b and −5.2 + 45i along c."]}, "run_times": {"this_property": ["r²SCAN single point with independent-particle optics (8 atoms, 448 k-points, 224-point k-mesh for the optics, 137 bands, k·p interpolation between the k-points): 82 s on 4 vCPUs (AMD EPYC)."]}}